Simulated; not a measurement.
{"formula": "InSeI", "space_group": "P3m1", "property": "effective masses", "method": {"name": "r²SCAN+rVV10 without spin–orbit coupling or phonons, as the bare bands' conductivity masses, averaged over each edge's carriers at 300 K", "program": "The DFT code and BoltzTraP2 26.3.1", "known_error": "In our tests against HSE06 with spin–orbit coupling, r²SCAN's mean masses were 8% off for the electrons of 12 semiconductors and 13% off for the holes of nine, which were mostly too light."}, "notes": ["A carrier's mass is the harmonic mean over directions.", "The distance to the next band is the least at one k-point, among the states within 0.1 eV of the edge.", "Spin–orbit coupling on its heavy atoms can change the masses markedly.", "Coordinates of k are in the reciprocal axes of the conventional cell.", "The remaining notes are on the crystal's structure and ground state.", "The gap in r²SCAN+rVV10 is typically 20 to 30% too narrow, by our tests.", "With spin–orbit coupling a gap in r²SCAN+rVV10 is usually too narrow, so it needn't be nearer the real one than the gap without."], "structure": {"cell": {"a": 4.036, "c": 6.605}, "sites": [["In", "1a", 0, 0, 0], ["Se", "1b", "1/3", "2/3", 0.1966], ["I", "1c", "2/3", "1/3", 0.6937]], "relaxed_in": "r²SCAN+rVV10", "starting_structure": "a calculated one from the Alexandria database"}, "values": {"electron_mass_mₑ": 0.45, "electron_masses_by_direction_mₑ": {"in the ab plane": 0.36, "along c": 0.9}, "electron_density_of_states_mass_mₑ": 1.7, "effective_density_of_conduction_states_at_300_K_per_cm3": 5.5e+19, "conduction_bottom_at": "near k = (0, 0.47, 0.38)", "distance_to_the_next_conduction_band_eV": 3.04, "hole_mass_mₑ": 0.93, "hole_masses_by_direction_mₑ": {"in the ab plane": 2.1, "along c": 0.44}, "hole_density_of_states_mass_mₑ": 3.4, "effective_density_of_valence_states_at_300_K_per_cm3": 1.6e+20, "valence_top_at": "near k = (0.07, 0.07, 0)", "distance_to_the_next_valence_band_eV": 0.01}, "ground_state": {"method": "r²SCAN+rVV10", "program": "dft", "energy_above_hull_meV_per_atom": 0, "magnetic_order": "none"}, "run_times": {"this_property": ["r²SCAN+rVV10 single point with band energies, 6 runs (3 atoms, 144 k-points): from 4 s (bands at 2 k-points) to 14 s (bands at 320 k-points) on 4 vCPUs (Intel Xeon), summing to 60 s.", "BoltzTraP2, band interpolation and Boltzmann transport (3 atoms, 6 bands, 551 irreducible k-points): 14 s on 4 vCPUs (AMD EPYC).", "Together these used 4.9 vCPU-minutes."]}}